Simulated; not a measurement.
{"formula": "LaZnGa", "space_group": "P6_3/mmc", "property": "vacancy", "of": {"defect": "La vacancy", "charge": 0}, "method": {"name": "r²SCAN supercell, relaxed in a fixed cell", "program": "dft", "known_error": "In 25 pure metals the vacancy's energy was 0.3 eV from the measured one on average and up to 1.1 eV off; no alloy or metallic compound was checked, and of magnetic compounds only two oxides, whose O vacancies were 0.3 and 0.9 eV too high."}, "notes": ["It is in a supercell of 48 atoms that repeats every 11.2 Å.", "Its cell was run without spin, so no moment was looked for.", "In the compound the chemical potential of La is at most its element's, and wherever it is lower, the vacancy costs less by as much.", "The remaining notes are on the crystal's structure and ground state.", "A real form can lie above another if it is made at high pressure or temperature. DFT can also misrank two forms, as r²SCAN puts rutile above anatase, and hcp Co above bcc."], "caution": "Some of these results are doubtful; see the notes after them.", "values": {"formation_energy_with_its_atom_put_in_its_element_eV": 3.16, "the_same_with_no_atom_moved_eV": 3.57, "element_as": "double hcp La (space group P6_3/mmc)", "change_of_net_moment_muB": null}, "structure": {"cell": {"a": 4.493, "c": 8.049}, "sites": [["La", "2a", 0, 0, 0], ["Zn", "2c", "1/3", "2/3", 0.25], ["Ga", "2d", "1/3", "2/3", 0.75]], "relaxed_in": "r²SCAN", "starting_structure": "a calculated one from the Materials Project"}, "ground_state": {"method": "r²SCAN", "program": "dft", "energy_above_hull_meV_per_atom": 24, "magnetic_order": "none"}, "notes_on_the_results": {"notes": ["Another defect let the crystal relax to a form that is 20 meV per atom lower, so the crystal is unstable at 0 K, and these numbers are for the undistorted form.", "Relaxing moves the nearest atoms: 6 Zn by 0.03 to 0.15 Å outwards; 6 Ga by 0.16 to 0.28 Å outwards. The distances that shorten by 0.4 Å or more, to under 3.6 Å, are 2 Ga–Zn from 4.02 to 3.35 Å and 4 Ga–Zn from 4.02 to 3.49 Å.", "One La lies 7.8 Å away, about as far as the supercell reaches, yet its bond to one Zn, which is 5.6 Å from the defect, goes from 3.28 to 3.44 Å. So the distortion may be that of the defect and its copies together, and a lone one's may differ. A learned potential (PET-OMat) finds the crystal itself ready to distort, which may be its own error, so DFT started from the undistorted crystal. Other minima weren't looked for, and one may be lower.", "The remaining notes are on the crystal's structure and ground state.", "The crystal lies 24 meV per atom above another structure of this formula, one built by analogy with a form of ErZnGa, in space group P6_3mc."]}, "run_times": {"this_property": ["The learned potential PET-OMat, relaxations of a supercell with a vacancy (47 atoms, 1 defect position): 32 s on 16 vCPUs (Intel Xeon).", "r²SCAN relaxation in a fixed cell, 2 runs (16 k-points): 35 s (48 atoms, 5 steps) and 40 s (47 atoms, 7 steps) on 16 vCPUs (AMD EPYC).", "r²SCAN single point, 2 runs (6 atoms): 7 s (128 k-points) and 21 s (1,024 k-points) on 4 vCPUs (AMD EPYC).", "r²SCAN single point, 2 runs (47 atoms): 19 s (16 k-points) and 46 s (128 k-points) on 16 vCPUs (AMD EPYC).", "Together these used 48 vCPU-minutes.", "Its runs, timed or not, include those on the perfect crystal, but not any shared ones behind its element's energy."]}}